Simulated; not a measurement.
{"formula": "Mo4Cr5", "space_group": "I4/mmm", "property": "magnetic ground state among collinear orders", "method": {"name": "r²SCAN", "program": "dft", "known_error": "On metals of V to Ni other than oxides and halides in our tests, it told rightly whether a magnet has a net moment or is an antiferromagnet in 82 of 96, made strong magnets' net moments 14% too large on average, and gave moments to 13 of 22 that have no magnetic order. Its competing phases and elements may have used any of our builds. Put on one zero, their energies agreed within 0.13 meV per atom in nine of ten, but about one magnetic run in fifty ended in another state."}, "notes": ["The moments are spins alone, and a site's is that within a sphere whose radius is about 0.4 of its atom's shortest bond.", "A label such as Cr1 counts that element's sites, in the structure's order.", "r²SCAN puts the magnetic metals Cr, Fe and Co too low in energy beside many of their compounds, so one that has been made can seem unstable, most of all where that element is among its competing phases.", "Plain r²SCAN's moments in the antiferromagnetic metals that we tested were about right where the measured ones are large, but 1 to 2 μB too high where those are about 2 μB or less. Plain r²SCAN also gives moments, small or large, to many metals that have no magnetic order.", "r²SCAN's large moments on Cr made several metals' volumes over 5% too large in our tests."], "caution": "Some of these results are doubtful; see the notes after them.", "structure": {"cell": {"a": 9.122, "c": 3.061}, "sites": [["Mo", "8i", 0.3299, 0, 0], ["Cr", "2a", 0, 0, 0], ["Cr", "8h", 0.3351, 0.3351, 0]], "relaxed_in": "r²SCAN", "starting_structure": "a calculated one from the Alexandria database"}, "values": {"magnetic_order": "antiferromagnetic", "kind_of_order_is_decided_in_this_method": true, "net_moment_μB_per_formula_unit": 0.0, "site_moments_μB": {"Mo": [0.71, -0.71], "Cr1": [2.67, -2.67], "Cr2": [2.14, -2.14]}, "list_of_orders": [{"order": "the ground state's order (spins opposed in all of the Cr1–Cr2 pairs at 2.62 Å and all of the Cr2–Cr2 pairs at 2.68 Å)", "energy_meV_per_magnetic_atom": -315}, {"order": "spins opposed in all of the Cr1–Cr2 pairs at 2.62 Å and none of the Cr2–Cr2 pairs at 2.68 Å (1.5 to 2.4 μB on Cr)", "energy_meV_per_magnetic_atom": -79}, {"order": "spins opposed in half of the Cr1–Cr2 pairs at 2.62 Å and half of the Cr2–Cr2 pairs at 2.68 Å (0.2 to 0.6 μB on Cr)", "energy_meV_per_magnetic_atom": -4.9}, {"order": "no moments", "energy_meV_per_magnetic_atom": 0}]}, "ground_state": {"method": "r²SCAN", "program": "dft", "energy_above_hull_meV_per_atom": 121}, "notes_on_the_results": {"notes": ["By their coarse meshes of k-points, the list's energies can be several meV off.", "Spins are opposed in all of the Cr1–Cr2 pairs at 2.62 Å and in all of the Cr2–Cr2 pairs at 2.68 Å. The spins form alternating (001) layers, 1.5 Å apart.", "This is the lowest state found from 26 collinear starts. The list's distances and energies, per Cr, are from rougher runs with fewer k-points, on one structure close to the final one. With the two compared states relaxed and with the full k-points, this state lies 221 meV per Cr below the state without moments."]}}